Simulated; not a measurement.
{"formula": "Ti2ON2", "space_group": "P1", "property": "spin–orbit splittings at the band edges", "method": {"name": "r²SCAN with spin–orbit coupling", "program": "dft", "known_error": "In our tests on 11 semiconductors with no atom heavier than tellurium, r²SCAN's split-off energies were typically 5% under the measured ones (in Carrier and Wei, arXiv:cond-mat/0403409), while its gaps are usually too narrow, and its spin splittings have had only one test against measurement (Sakano et al., arXiv:1205.3005)."}, "notes": ["The bands, and so the gap, were made self-consistent with spin–orbit coupling, with no atom moved.", "The remaining notes are on the crystal's structure and ground state.", "The gap in r²SCAN is typically 20 to 30% too narrow, by our tests."], "values": {"r²SCAN_gap_without_the_coupling_eV": 1.25, "r²SCAN_gap_with_the_coupling_eV": 1.25, "valence_top_at": "Γ", "conduction_bottom_at": "Γ", "valence_spin_splitting_meV": 0, "valence_spin_splitting_coefficient_α_eV_Å": "under 0.05", "conduction_spin_splitting_meV": 0, "conduction_spin_splitting_coefficient_α_eV_Å": "under 0.05"}, "structure": {"cell": {"a": 8.152, "b": 8.166, "c": 8.168, "alpha": 109.64, "beta": 109.36, "gamma": 109.34}, "sites": [["Ti", "1a", 0, 0, 0], ["Ti", "1a", 0.0066, 0.5114, 0.4991], ["Ti", "1a", 0.0389, 0.284, 0.8324], ["Ti", "1a", 0.2178, 0.2491, 0.5393], ["Ti", "1a", 0.2476, 0.0468, 0.7813], ["Ti", "1a", 0.2645, 0.5508, 0.2962], ["Ti", "1a", 0.2996, 0.8408, 0.0394], ["Ti", "1a", 0.4661, 0.803, 0.7546], ["Ti", "1a", 0.5017, 0.5783, 0.0769], ["Ti", "1a", 0.5156, 0.0874, 0.5799], ["Ti", "1a", 0.5618, 0.3053, 0.3326], ["Ti", "1a", 0.7148, 0.7567, 0.5475], ["Ti", "1a", 0.7447, 0.042, 0.2793], ["Ti", "1a", 0.7715, 0.5563, 0.7951], ["Ti", "1a", 0.8152, 0.3433, 0.0517], ["Ti", "1a", 0.9766, 0.8074, 0.2547], ["O", "1a", 0.2537, 0.593, 0.0643], ["O", "1a", 0.27, 0.5064, 0.5253], ["O", "1a", 0.2968, 0.0932, 0.0651], ["O", "1a", 0.4807, 0.3252, 0.5598], ["O", "1a", 0.5344, 0.0872, 0.8448], ["O", "1a", 0.7114, 0.543, 0.0214], ["O", "1a", 0.7695, 0.8217, 0.3404], ["O", "1a", 0.992, 0.2889, 0.568], ["N", "1a", 0.0267, 0.2756, 0.0677], ["N", "1a", 0.0333, 0.5958, 0.3037], ["N", "1a", 0.0336, 0.7691, 0.026], ["N", "1a", 0.2129, 0.7736, 0.7537], ["N", "1a", 0.2209, 0.9995, 0.5196], ["N", "1a", 0.3086, 0.3234, 0.8346], ["N", "1a", 0.4837, 0.4964, 0.2782], ["N", "1a", 0.4925, 0.8222, 0.5199], ["N", "1a", 0.5252, 0.0426, 0.3333], ["N", "1a", 0.5344, 0.8113, 0.0192], ["N", "1a", 0.7196, 0.7817, 0.8032], ["N", "1a", 0.7469, 0.2697, 0.2393], ["N", "1a", 0.7953, 0.3085, 0.7802], ["N", "1a", 0.8066, 0.5525, 0.5675], ["N", "1a", 0.9827, 0.0069, 0.7388], ["N", "1a", 0.9983, 0.0599, 0.2573]], "relaxed_in": "r²SCAN", "starting_structure": "a calculated one from the Materials Project"}, "ground_state": {"method": "r²SCAN", "program": "dft", "energy_above_hull_meV_per_atom": 63, "magnetic_order": "none"}, "notes_on_the_results": {"notes": ["Without the coupling, the valence edge at Γ has three levels within 293 meV. With it, the second pair of levels there lies 171 meV lower than the first, and the third 294 meV lower. The closest fit to one threefold level has a split-off energy of 14 meV. That doesn't count as a value, since unrelated levels can fit so small an energy by chance.", "Without the coupling, the conduction edge isn't a threefold level that lies clear of the other bands, so it gets no split-off energy.", "Spins at the valence edge: the band's two branches lie within 1 meV of each other. Near Γ they have no splitting that is linear in k, or one with a coefficient under 0.05 eV Å. The fit gives about 0.015, which is too small to be resolved here.", "Spins at the conduction edge: the band's two branches lie within 1 meV of each other. Near Γ they have no splitting that is linear in k, or one with a coefficient under 0.05 eV Å."]}, "run_times": {"this_property": ["r²SCAN+SOC single point with band energies (40 atoms, 3×3×3 k-mesh, with a search for the band edges over many further k-points): 3.8 min on 16 vCPUs (AMD EPYC)."]}}